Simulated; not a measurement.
{"formula": "Mo3Se4", "space_group": "R-3", "property": "pair of antisites", "of": {"defect": "Mo and Se on each other's sites", "charge": 0}, "method": {"name": "r²SCAN supercell, relaxed in a fixed cell", "program": "dft", "known_error": "It wasn't checked against measurement; in seven tests a larger cell changed it by up to 0.34 eV, and may change it by more where the two atoms aren't neighbours or leave their sites."}, "notes": ["Two nearby atoms of unlike elements, from among Mo and Se, were exchanged in a supercell of 56 atoms that repeats every 11.4 Å, and all atoms were relaxed in the fixed cell.", "An element's sites are numbered in the order in which the structure lists them."], "caution": "The crystal's structure or ground state is in some doubt; see the notes after the results.", "values": {"energy_to_exchange_two_nearby_atoms_eV": 5.82}, "structure": {"cell": {"a": 9.731, "c": 11.362}, "sites": [["Mo", "18f", 0.0148, 0.164, 0.3993], ["Se", "6c", 0, 0, 0.2208], ["Se", "18f", 0.0118, 0.3751, 0.25]], "relaxed_in": "r²SCAN", "starting_structure": "a measured one from the Crystallography Open Database"}, "ground_state": {"method": "r²SCAN", "program": "dft", "energy_above_hull_meV_per_atom": 38, "magnetic_order": "none"}, "notes_on_the_results": {"notes": ["The cheapest pair that stays exchanged is Mo–Se1 (4.78 Å), whose exchange takes 5.82 eV.", "The mean distance to the atoms that were nearest to each site goes from 2.64 to 2.89 Å with Se on Mo's site (4 Mo and 5 Se, which end at 2.42 to 3.35 Å) and from 2.54 to 2.73 Å with Mo on Se1's site (3 Mo, which end at 2.47 to 3.15 Å). The distances that shorten by 0.4 Å or more, to under 3.6 Å, are 1 Mo–Se from 3.54 to 2.37 Å, 1 Mo–Se from 3.54 to 2.63 Å, 1 Mo–Mo from 4.32 to 3.05 Å, 1 Mo–Se from 4.35 to 2.76 Å, 1 Mo–Se from 3.61 to 2.76 Å, 1 Mo–Se from 3.73 to 3.01 Å and 2 more, which may include new bonds. Besides, 2 Se and 1 Mo move by 0.7 to 2.0 Å.", "A learned potential (PET-OMat) gave DFT its first guesses. It also pushed the atoms around this pair to look for other minima, and the lowest that it reached in that way led DFT to the form that counts. Also relaxed: Mo–Se1 (4.58 Å), 0.44 eV higher; Mo–Se2 (2.68 Å), 0.50 eV higher; Mo–Se1 (4.32 Å), 0.90 eV higher. Part of that comparison is only on the relaxation's coarser k-points. Mo–Se2 (2.60 Å), Mo–Se2 (2.55 Å) and Mo–Se1 (2.54 Å) don't count, since on relaxing one of the two atoms goes back to its own site.", "The remaining notes are on the crystal's structure and ground state.", "Its volume ends 5% larger than in the measured structure from which it began, which is beyond the usual error."]}, "run_times": {"this_property": ["The learned potential PET-OMat, relaxations of a supercell with an antisite pair, 2 runs (56 atoms): 49 s (4 defect positions) and 72 s (3 defect positions) on 16 vCPUs.", "r²SCAN relaxation in a fixed cell, 13 runs (56 atoms, 3×3×3 k-mesh): from 2.8 min (8 steps) to 46 min (spin-polarised, 35 steps) on 16 vCPUs (AMD EPYC), summing to 2.5 h.", "r²SCAN single point, 17 runs: from 16 s (14 atoms, 500 k-points) to 6.4 min (56 atoms, 3×3×3 k-mesh, spin-polarised) on 16 vCPUs (AMD EPYC), summing to 80 min.", "r²SCAN single point (14 atoms, 108 k-points): 15 s on 4 vCPUs (AMD EPYC).", "Together these used 61 vCPU-hours.", "Its runs, timed or not, include those on the perfect crystal."]}}